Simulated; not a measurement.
{"formula": "HgCd3O4", "space_group": "Pmn2_1", "property": "electronic permittivity and Born charges", "method": {"name": "HSE06 perturbation theory, with the ions held, on the structure from r²SCAN", "program": "dft", "known_error": "In our tests of HSE06 on 19 crystals without moments, the electronic permittivity was typically 2% from the measured one, and at worst 35% too low."}, "notes": ["HSE06, or a U, can also open a gap in a crystal that is really a metal, and an insulator's response then doesn't apply to it.", "The structure's stability wasn't tested in HSE06.", "The remaining notes are on the crystal's structure and ground state.", "The ground state's two gaps alone don't show whether spin–orbit coupling has inverted the bands."], "caution": "Some of these results are doubtful; see the notes after them.", "values": {"electronic_permittivity": null, "refractive_index": null, "principal_refractive_indices": null, "birefringence": null, "reflectance_below_the_gap": null, "electronic_polarisability_Å3_per_formula_unit": null, "electronic_permittivity_tensor": null, "born_charges_e": null}, "structure": {"cell": {"a": 7.36, "b": 6.37, "c": 5.66}, "sites": [["Hg", "2a", 0, 0.1674, 0], ["Cd", "2a", 0, 0.835, 0.4926], ["Cd", "4b", 0.2489, 0.3326, 0.4929], ["O", "2a", 0, 0.1661, 0.589], ["O", "2a", 0, 0.8243, 0.1002], ["O", "4b", 0.2434, 0.6626, 0.6007]], "relaxed_in": "r²SCAN", "starting_structure": "a calculated one from the Alexandria database"}, "ground_state": {"method": "r²SCAN", "program": "dft", "energy_above_hull_meV_per_atom": 113, "magnetic_order": "none"}, "notes_on_the_results": {"notes": ["The numbers that follow are only as calculated, and are too unsure to count as results. The response to a field didn't converge with the k-points of our usual mesh, and no finer one was run.", "Electronic permittivity ε∞, with the ions held: 5.80 along a, 5.71 along b and 5.15 along c, with a mean of 5.55. Well below the gap and above the vibrations, the mean gives a refractive index of 2.356, and the birefringence is 0.140.", "Born charges in e, as means over directions: Hg +2.79, Cd1 +2.38, Cd2 +2.40, O1 −2.45, O2 −2.48 (principal values −2.75, −2.43 and −2.25), O3 −2.52 (principal values −2.79, −2.52 and −2.24).", "The crystal has no gap in r²SCAN, and a separate run found one of 0.60 eV in HSE06. Band gap in HSE06, with spin–orbit coupling: 0.55 eV, against 0.60 eV without it.", "Where the gap without exact exchange is narrow or closed, as it is here, HSE06's electronic permittivity can be far off.", "The remaining notes are on the crystal's structure and ground state.", "The ground state's bands, in r²SCAN, touch or overlap only slightly, and that functional can close a real gap."]}, "run_times": {"this_property": ["HSE06 single point (16 atoms, 36 k-points): 44 s on 16 vCPUs (AMD EPYC).", "HSE06 DFPT permittivity and Born charges with their ground state (16 atoms, 36 k-points): 22 min on 32 vCPUs (AMD EPYC).", "Together these used 12 vCPU-hours."]}}